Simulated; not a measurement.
{"formula": "Zr5Si3", "space_group": "P6_3/mcm", "property": "the elastic constants, and the bulk, shear and Young's moduli, in HSE06+D3", "method": {"name": "small strains in HSE06, starting from the crystal as relaxed in HSE06+D3", "program": "dft", "run_in": "HSE06+D3", "as_run": ["The DFT code strained the relaxed crystal in HSE06+D3. Its stresses are corrected for a coarse k-mesh by runs of r²SCAN+rVV10. r²SCAN+rVV10 has next to no gap there, so a second coarse mesh checks that correction."], "in_general": "The crystal is relaxed in HSE06, with D3 dispersion if its ground state is in HSE06+D3 or has layers, chains or molecules, and strained slightly along each independent direction, in its magnetic order. Each cell's atoms are relaxed on a coarse k-mesh, and r²SCAN's change of stress on a fine one corrects for that, except in magnetic, correlated or nearly gapless insulators. The moduli are Hill's means at 0 K. The DFT code relaxes the crystal and each strained cell's atoms, and gives the stresses. Our own scripts combine them and fit the constants."}, "notes": ["The DFT code strained the relaxed crystal in HSE06+D3. Its stresses are corrected for a coarse k-mesh by runs of r²SCAN+rVV10. r²SCAN+rVV10 has next to no gap there, so a second coarse mesh checks that correction."], "values": {"bulk_modulus_in_HSE06+D3_in_GPa": 152, "shear_modulus_in_HSE06+D3_in_GPa": 106, "Young's_modulus_in_HSE06+D3_in_GPa": 258}, "structure": {"cell": {"a": 7.86, "c": 5.449}, "sites": [["Zr", "4d", "1/3", "2/3", 0], ["Zr", "6g", 0.2522, 0, 0.25], ["Si", "6g", 0.6099, 0, 0.25]], "relaxed_in": "HSE06+D3", "starting_structure": "a measured one from the Crystallography Open Database"}, "notes_on_the_results": {"notes": ["Elastic constants in GPa (atoms relaxed under strains of about 2%, x along a and y in the plane of a and b): C₁₁ = 313, C₁₂ = 104, C₁₃ = 62.4, C₃₃ = 289, C₄₄ = 99.5.", "A polycrystal, by Hill's mean: bulk modulus 152 GPa, shear modulus 106 GPa, Young's modulus 258 GPa, Poisson's ratio 0.22.", "With 80 k-points on the coarse mesh in place of 36, the bulk and shear moduli are 152 and 107 GPa, and single strains' stiffnesses move by up to 2%.", "Held at HSE06+D3's lattice and not its own, and with its atoms relaxed, r²SCAN+rVV10 gives a bulk modulus of 164 GPa and a shear modulus of 102 GPa."], "on_the_method": {"caveats": ["With 80 k-points on the coarse mesh in place of 36, the bulk and shear moduli are 152 and 107 GPa, and single strains' stiffnesses move by up to 2%."]}}, "run_times": {"this_calculation": ["r²SCAN+rVV10 relaxation in a fixed cell for the elastic constants, 5 runs (16 atoms, 704 k-points): from 26 s (4 steps) to 2.8 min (5 steps) on 16 vCPUs, summing to 6.5 min.", "HSE06+D3 relaxation in a fixed cell for the elastic constants, 4 runs (16 atoms, 36 k-points, 5 steps): 2.5 to 5.0 min each on 16 vCPUs, summing to 15 min.", "r²SCAN+rVV10 single point for the elastic constants, 7 runs (16 atoms): from 10 s (36 k-points) to 17 s (80 k-points) on 4 vCPUs (AMD EPYC), summing to 86 s.", "r²SCAN+rVV10 single point for the elastic constants, 5 runs (16 atoms): from 8 s (80 k-points) to 31 s (704 k-points) on 16 vCPUs, summing to 79 s.", "HSE06+D3 single point for the elastic constants, 4 runs (16 atoms, 80 k-points): 57 s to 6.9 min each on 16 vCPUs, summing to 11 min.", "Together these used 9.0 vCPU-hours."]}}